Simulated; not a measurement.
{"material": "amorphous SiO₂/largely crystalline HfO₂ with an oxide layer of 75% Nb and 25% Dy", "family": "dipole layers between amorphous silica and largely crystalline hafnia", "design": {"dopant": "Dy", "codopant": "Nb", "share": 75}, "added_cations_1e14_per_cm2": {"Dy": 1.81, "Nb": 5.44}, "method": "Learned potentials made this structure. NEP89 quenched the two films, and PET-MAD relaxed them, and then, with every mass set to 25 u, melted the middle of the stack at 5000 K, held it at 3200 K for 4.5 ps, cooled it to 1400 K in 9 ps and then to 100 K, and relaxed it. r²SCAN in our DFT code at 500 eV (PAW, Γ point, dipole correction) then relaxed it for up to 12 steps, towards 0.12 eV/Å. Atoms tagged 0 stayed where the potentials put them, and those tagged 2 moved as one body. The undoped stacks' and crystalline oxides' values were calculated beforehand in our DFT code, with the same PAW files. A threshold shift is the vacuum step of a blank, which is the same stack with a layer of HfO₂, less this stack's. The learned potential is poor for open 4f shells, so it melted Y in place of Dy, and only the DFT relaxation tells the two apart. There Dy is trivalent, with its 4f electrons held in the core, so their levels are left out of the gap.", "check_against_measurements": "This method missed its check: for six elements, differences between mean shifts were 0.32 V off, where 0.25 was allowed and predicting no change gives 0.44. That supports a large change's direction, and not its size. The other quantities are unchecked. Measured with Dy alone, in other stacks: about −0.25 V from a 1 nm cap, of which an unknown share reached the interface (Van Elshocht et al., Journal of Vacuum Science and Technology B 27, 209, 2009). No measured shift was compared for Nb.", "limits": "There is no silicon channel, gate metal or fixed charge, and the layer was put at the interface by hand. The potentials have no explicit long-range electrostatics. PET-MAD's energies favour large dipoles more than r²SCAN's do, so it probably exaggerates differences between layers. The slab's free faces can set its gap. The melt's height is fixed by an assumed volume for each oxide, which the added thickness mostly repeats.", "note": "This is one small glass. Its step scatters from glass to glass by 0.6 to 1.2 V, depending on the layer, so only the mean of many is a prediction. A state's shares are as our DFT code divides it among the atoms, and another division would give other shares.", "caution": "Some of these results are doubtful; see the notes after them.", "zero_of_the_shifts": "The blank only adds HfO₂ to HfO₂, which should shift nothing, yet its vacuum step lies 0.26 ± 0.05 V from that of the stack with no layer, for an unknown cause. So the zero of these shifts is unsure by about that much, and those from the blank were mostly more negative than the measured ones. This layer's mean shift is negative from the blank and positive from the stack with no layer, so the calculation doesn't show which way it moves a threshold.", "threshold_shift_of_all_cells_V": {"mean": -0.151, "standard_error": 0.07, "cells": 128, "mean_from_the_stack_with_no_layer": 0.113}, "r2SCAN": {"vacuum_step_hafnia_less_silica_eV": -1.635, "slab_gap_eV": 3.968, "highest_filled_state_shares": {"O": 0.95, "Si": 0.0, "Hf": 0.04, "Dy": 0.0, "Nb": 0.0}, "lowest_empty_state_shares": {"O": 0.34, "Si": 0.01, "Hf": 0.03, "Dy": 0.0, "Nb": 0.62}, "threshold_shift_V": 0.284, "largest_force_left_eV_per_angstrom": 0.067, "dopants": {"Dy": {"effective_coordination_number": 5.77, "oxygen_bond_angstrom": 2.292, "share_of_its_oxygens_on_Si": 0.17, "share_of_its_oxygens_on_Hf": 0.58}, "Nb": {"effective_coordination_number": 4.35, "oxygen_bond_angstrom": 1.898, "share_of_its_oxygens_on_Si": 0.48, "share_of_its_oxygens_on_Hf": 0.28}}, "Si_O_Si_bridges": 41, "oxygens_on_one_Si": 14, "O_O_bonds": 0}, "structure_from_the_learned_potentials": {"cell_angstrom": [10.5, 10.5, 29.0], "elements": "O O O O Si O O Si O Si O Si O O O O O Si Si O O Si Si Si O Si O O O Si O O O Si Si O O O Si O Si O O Si O Si O O Si O O O O O Si O O O O O O Si O Si Si O O O Si O O Si O O Hf O O O O O Hf O Hf Hf O O O Hf Hf O Hf Hf O O Hf Hf O O O O O O O O O Hf O O Hf Hf O O O O O O O Hf O O O Hf Hf Hf O Hf Hf O O O Hf O O O Hf O O O Hf O Hf O Hf O O O O Dy O O Nb O O O Nb O O Nb Nb O O O O O Nb O Nb O Dy O", "tags": "11101010110011101010101001111111010100000111000000000001100111001111000111221212221211212222211111112212122121221211212111211122221221122111212211111111111111111111111111", "positions_angstrom": [[4.035, 4.901, 11.562], [8.13, 8.609, 9.284], [9.722, 2.34, 11.902], [5.884, 2.443, 5.292], [9.757, 1.556, 10.491], [0.564, 1.267, 5.206], [5.606, 3.818, 9.873], [8.22, 1.629, 8.092], [8.208, 6.183, 9.53], [4.567, 5.049, 10.002], [4.979, 0.571, 7.057], [3.121, 4.092, 7.474], [7.056, 2.489, 11.558], [0.354, 9.037, 9.42], [1.542, 4.139, 10.601], [8.508, 2.124, 5.052], [9.44, 7.851, 11.318], [9.2, 8.319, 5.669], [1.417, 8.002, 8.808], [8.0, 7.351, 5.063], [5.77, 1.122, 9.528], [5.835, 0.018, 8.31], [2.853, 9.636, 13.276], [1.862, 1.843, 8.569], [3.276, 1.653, 5.423], [4.384, 7.768, 8.868], [8.556, 2.132, 9.554], [3.416, 4.891, 8.858], [9.78, 5.239, 11.142], [0.79, 5.558, 10.677], [6.933, 9.358, 15.862], [0.933, 6.519, 9.368], [7.012, 6.582, 7.34], [8.665, 6.407, 11.108], [3.934, 6.487, 5.961], [2.921, 8.235, 9.393], [9.583, 1.3, 7.288], [5.411, 6.386, 5.267], [4.66, 1.943, 6.241], [0.157, 7.94, 5.02], [6.974, 6.236, 5.738], [9.329, 0.008, 10.814], [3.021, 1.66, 9.706], [9.151, 3.651, 15.98], [1.915, 0.639, 7.477], [9.534, 1.0, 5.685], [1.792, 3.168, 7.606], [2.84, 7.321, 5.102], [8.152, 7.243, 8.3], [7.395, 0.229, 7.904], [2.162, 9.77, 5.216], [4.149, 7.168, 7.403], [7.429, 4.682, 5.42], [3.195, 5.057, 6.186], [1.643, 8.293, 5.599], [2.257, 2.448, 12.283], [5.048, 6.603, 9.811], [9.048, 9.944, 5.418], [7.467, 2.858, 7.334], [7.688, 6.226, 12.368], [4.633, 1.978, 11.65], [5.786, 2.348, 10.583], [4.41, 3.12, 7.33], [1.981, 0.748, 5.832], [3.14, 1.458, 11.339], [0.57, 1.669, 9.565], [5.372, 9.051, 8.764], [9.297, 3.792, 14.334], [7.337, 3.072, 5.726], [9.196, 7.953, 7.272], [1.437, 8.235, 7.196], [9.421, 9.036, 10.188], [3.973, 0.78, 20.035], [0.552, 8.527, 20.165], [2.244, 0.529, 23.552], [0.492, 6.928, 23.977], [5.909, 3.353, 18.325], [2.247, 9.776, 21.968], [7.511, 8.621, 20.338], [5.745, 9.783, 21.965], [9.243, 0.53, 23.55], [5.744, 7.256, 22.166], [9.152, 9.671, 19.736], [5.744, 0.533, 23.549], [2.621, 6.462, 19.302], [4.35, 9.122, 13.753], [5.744, 2.006, 22.159], [7.503, 1.967, 18.59], [7.495, 8.37, 22.448], [7.495, 4.487, 23.922], [5.744, 5.782, 23.554], [0.496, 3.115, 22.45], [3.995, 4.486, 23.925], [0.458, 0.563, 19.761], [9.25, 4.519, 19.907], [2.065, 10.125, 16.409], [0.216, 5.719, 19.274], [5.342, 6.058, 18.525], [3.609, 3.249, 16.613], [0.954, 8.31, 16.12], [0.494, 4.485, 23.922], [9.245, 7.251, 22.156], [9.358, 8.12, 18.171], [7.497, 6.93, 23.976], [8.508, 5.109, 16.336], [7.495, 3.12, 22.448], [2.244, 7.248, 22.162], [6.818, 6.747, 15.272], [3.993, 8.368, 22.452], [0.403, 1.819, 18.179], [7.495, 9.737, 23.924], [0.493, 9.735, 23.919], [9.309, 3.06, 18.58], [2.244, 1.998, 22.161], [4.011, 8.684, 20.258], [7.518, 0.632, 20.122], [3.992, 6.928, 23.98], [5.943, 4.668, 19.787], [9.245, 2.001, 22.161], [7.721, 5.708, 19.363], [3.966, 3.654, 20.077], [2.044, 4.637, 19.856], [3.994, 3.119, 22.45], [4.101, 7.577, 18.438], [5.837, 8.662, 18.313], [2.309, 10.115, 19.859], [2.244, 5.779, 23.554], [5.744, 4.534, 21.967], [3.994, 1.678, 23.976], [3.996, 9.737, 23.926], [4.115, 2.216, 18.417], [7.493, 1.68, 23.974], [9.242, 9.779, 21.966], [2.419, 0.908, 18.049], [5.804, 10.016, 19.825], [9.245, 4.528, 21.964], [0.494, 1.676, 23.98], [0.5, 3.425, 20.455], [0.771, 7.397, 18.304], [4.155, 10.317, 16.273], [9.244, 5.781, 23.548], [8.878, 0.418, 18.087], [0.495, 8.365, 22.448], [2.246, 4.527, 21.969], [2.918, 10.44, 11.86], [1.811, 8.375, 13.156], [2.254, 4.44, 14.32], [8.69, 0.204, 15.801], [9.698, 9.44, 14.259], [0.377, 0.671, 16.516], [0.308, 8.066, 14.32], [1.89, 3.356, 18.332], [1.506, 6.008, 12.097], [9.716, 6.582, 14.244], [2.042, 4.182, 16.225], [0.246, 3.372, 16.392], [1.739, 5.833, 16.911], [7.877, 5.669, 14.28], [5.142, 8.992, 15.521], [6.939, 4.119, 13.806], [7.48, 3.316, 20.345], [2.322, 8.852, 18.175], [7.925, 1.193, 13.96], [8.242, 2.37, 16.423], [8.172, 2.678, 13.047], [4.259, 7.602, 16.383], [2.448, 4.349, 12.382], [2.207, 0.007, 14.474], [7.372, 7.052, 17.618], [5.735, 0.922, 18.248]]}, "structure_after_r2SCAN": {"cell_angstrom": [10.5, 10.5, 29.0], "elements": "O O O O Si O O Si O Si O Si O O O O O Si Si O O Si Si Si O Si O O O Si O O O Si Si O O O Si O Si O O Si O Si O O Si O O O O O Si O O O O O O Si O Si Si O O O Si O O Si O O Hf O O O O O Hf O Hf Hf O O O Hf Hf O Hf Hf O O Hf Hf O O O O O O O O O Hf O O Hf Hf O O O O O O O Hf O O O Hf Hf Hf O Hf Hf O O O Hf O O O Hf O O O Hf O Hf O Hf O O O O Dy O O Nb O O O Nb O O Nb Nb O O O O O Nb O Nb O Dy O", "tags": "11101010110011101010101001111111010100000111000000000001100111001111000111221212221211212222211111112212122121221211212111211122221221122111212211111111111111111111111111", "positions_angstrom": [[4.072, 4.883, 11.461], [8.119, 8.598, 9.292], [9.776, 2.346, 11.853], [5.884, 2.443, 5.292], [9.785, 1.522, 10.476], [0.564, 1.267, 5.206], [5.671, 3.856, 9.752], [8.22, 1.629, 8.092], [8.225, 6.166, 9.5], [4.622, 5.071, 9.929], [4.979, 0.571, 7.057], [3.121, 4.092, 7.474], [7.081, 2.608, 11.502], [0.356, 9.023, 9.401], [1.545, 4.077, 10.448], [8.508, 2.124, 5.052], [9.491, 7.811, 11.276], [9.2, 8.319, 5.669], [1.418, 7.981, 8.796], [8.0, 7.351, 5.063], [5.802, 1.125, 9.538], [5.835, 0.018, 8.31], [3.229, 9.511, 12.993], [1.862, 1.843, 8.569], [3.276, 1.653, 5.423], [4.382, 7.774, 8.861], [8.589, 2.119, 9.547], [3.435, 4.921, 8.829], [9.791, 5.184, 11.072], [0.798, 5.494, 10.596], [7.324, 9.377, 15.564], [0.92, 6.492, 9.311], [7.012, 6.582, 7.34], [8.707, 6.375, 11.061], [3.934, 6.487, 5.961], [2.915, 8.201, 9.402], [9.583, 1.3, 7.288], [5.411, 6.386, 5.267], [4.66, 1.943, 6.241], [0.157, 7.94, 5.02], [6.974, 6.236, 5.738], [9.336, -0.014, 10.81], [3.093, 1.683, 9.61], [9.479, 3.688, 15.711], [1.915, 0.639, 7.477], [9.534, 1.0, 5.685], [1.792, 3.168, 7.606], [2.84, 7.321, 5.102], [8.152, 7.243, 8.3], [7.395, 0.229, 7.904], [2.162, 9.77, 5.216], [4.149, 7.168, 7.403], [7.429, 4.682, 5.42], [3.195, 5.057, 6.186], [1.643, 8.293, 5.599], [2.224, 2.304, 12.133], [5.098, 6.626, 9.779], [9.048, 9.944, 5.418], [7.467, 2.858, 7.334], [7.726, 6.193, 12.313], [4.648, 2.122, 11.582], [5.828, 2.415, 10.516], [4.41, 3.12, 7.33], [1.981, 0.748, 5.832], [3.235, 1.421, 11.223], [0.608, 1.6, 9.572], [5.358, 9.063, 8.762], [9.509, 3.878, 14.071], [7.337, 3.072, 5.726], [9.196, 7.953, 7.272], [1.437, 8.235, 7.196], [9.429, 9.02, 10.173], [4.341, 0.803, 19.676], [0.9, 8.541, 19.829], [2.596, 0.549, 23.173], [0.843, 6.948, 23.597], [6.28, 3.377, 17.948], [2.599, 9.796, 21.588], [7.84, 8.613, 19.91], [6.097, 9.803, 21.585], [9.595, 0.55, 23.171], [6.096, 7.276, 21.786], [9.517, 9.701, 19.368], [6.096, 0.553, 23.169], [2.952, 6.491, 19.019], [4.75, 9.083, 13.479], [6.096, 2.026, 21.779], [7.866, 1.985, 18.212], [7.847, 8.39, 22.069], [7.847, 4.508, 23.542], [6.096, 5.802, 23.174], [0.848, 3.135, 22.071], [4.347, 4.507, 23.545], [0.814, 0.569, 19.404], [9.601, 4.526, 19.538], [2.438, 10.093, 16.068], [0.558, 5.724, 18.91], [5.687, 6.101, 18.217], [3.998, 3.303, 16.304], [1.254, 8.291, 15.794], [0.846, 4.505, 23.542], [9.597, 7.271, 21.776], [9.716, 8.174, 17.85], [7.849, 6.95, 23.596], [8.834, 5.117, 16.166], [7.847, 3.14, 22.068], [2.596, 7.268, 21.782], [7.026, 6.795, 15.24], [4.345, 8.388, 22.072], [0.741, 1.795, 17.794], [7.846, 9.758, 23.544], [0.845, 9.755, 23.539], [9.67, 3.065, 18.228], [2.596, 2.018, 21.781], [4.364, 8.708, 19.887], [7.88, 0.627, 19.735], [4.344, 6.948, 23.601], [6.293, 4.668, 19.421], [9.597, 2.022, 21.781], [8.054, 5.725, 19.095], [4.316, 3.66, 19.696], [2.392, 4.646, 19.489], [4.346, 3.139, 22.07], [4.4, 7.569, 18.082], [6.104, 8.716, 17.879], [2.668, 10.148, 19.501], [2.596, 5.799, 23.174], [6.096, 4.554, 21.587], [4.346, 1.698, 23.597], [4.348, 9.757, 23.546], [4.496, 2.219, 18.036], [7.845, 1.7, 23.594], [9.594, 9.799, 21.586], [2.774, 0.924, 17.695], [6.144, 10.035, 19.442], [9.597, 4.548, 21.584], [0.846, 1.697, 23.6], [0.853, 3.44, 20.086], [1.104, 7.418, 17.974], [4.526, 10.381, 15.916], [9.596, 5.801, 23.168], [9.282, 0.452, 17.723], [0.847, 8.385, 22.068], [2.598, 4.547, 21.589], [3.248, 10.35, 11.595], [2.215, 8.233, 12.894], [2.454, 4.385, 14.101], [9.062, 0.187, 15.436], [10.121, 9.472, 13.883], [0.762, 0.66, 16.139], [0.618, 8.015, 13.996], [2.212, 3.36, 17.968], [1.523, 5.899, 12.018], [9.869, 6.647, 14.073], [2.39, 4.198, 15.991], [0.573, 3.396, 16.065], [2.134, 5.868, 16.643], [8.045, 5.7, 14.208], [5.517, 9.003, 15.265], [7.08, 4.129, 13.873], [7.833, 3.31, 19.97], [2.643, 8.873, 17.846], [8.007, 1.167, 13.772], [8.594, 2.372, 16.106], [8.227, 2.719, 12.966], [4.425, 7.692, 16.052], [2.492, 4.218, 12.198], [2.554, -0.083, 14.142], [7.71, 7.156, 17.445], [6.1, 0.935, 17.881]]}, "notes_on_the_results": {"known_limit": "Where our DFT code holds a lanthanide's 4f shell in the core, it uses pslibrary's PAW files with an added f projector. That projector was set by agreement with VASP, so a repeat in VASP isn't wholly independent. "}, "run_times": ["melt and quench of 2 cells with the learned potential PET-MAD, 64 runs (170 atoms): 2,602 to 6,623 s each on 4 vCPUs (AMD EPYC, Intel Xeon).", "r²SCAN relaxation in our DFT code, 128 runs (170 atoms): 112 to 731 s each on 16 vCPUs (AMD EPYC, Intel Xeon).", "HSE06 single point in our DFT code, 4 runs (170 atoms): 587 to 910 s each on 16 vCPUs (AMD EPYC, Intel Xeon)."]}